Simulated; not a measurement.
{"formula": "PbInSe2Br", "space_group": "P2_1/m", "property": "band gap", "method": {"name": "HSE06, without phonons or spin–orbit coupling, but for the values that name the coupling", "program": "dft", "known_error": "In our tests on 150 semiconductors to which it gave 1 to 4 eV, HSE06 missed the measured gap by 0.3 eV on average, and was up to about 1 eV too narrow in ionic ones."}, "notes": ["HSE06's band edges were sought on its k-mesh, at points where the ground state's bands lie at or near their edges, and where its own levels pointed to a narrower gap. So a place that symmetry doesn't fix is usually taken from those bands, and is only rough.", "The change that spin–orbit coupling makes to the gap is from HSE06 made self-consistent with it.", "In our tests on five halides of Tl or Pb, HSE06's gap with the coupling was 0.4 to 1.0 eV narrower than the measured one.", "Coordinates of k are in the reciprocal axes of the conventional cell."], "structure": {"cell": {"a": 6.434, "b": 5.83, "c": 8.206, "beta": 97.36}, "sites": [["Pb", "2e", 0.255, 0.25, 0.4092], ["In", "2e", 0.0782, 0.25, 0.8526], ["Se", "2e", 0.8726, 0.25, 0.5606], ["Se", "2e", 0.933, 0.25, 0.1288], ["Br", "2e", 0.4661, 0.25, 0.8057]], "relaxed_in": "r²SCAN+rVV10", "starting_structure": "a calculated one from the Alexandria database"}, "values": {"band_gap_eV": 1.79, "gap_type": "indirect", "valence_top_at": "near k = (0, 0.37, 0.5)", "conduction_bottom_at": "near k = (0.26, 0, 0.04)", "least_direct_gap_eV": 2.2, "least_direct_gap_at": "near k = (0.26, 0, 0.04)", "band_gap_with_spin_orbit_eV": 1.71, "least_direct_gap_with_spin_orbit_eV": 2.06}, "ground_state": {"method": "r²SCAN+rVV10", "program": "dft", "energy_above_hull_meV_per_atom": 72, "band_gap_eV": 1.39, "band_gap_with_spin_orbit_eV": 1.32, "magnetic_order": "none"}, "run_times": {"this_property": ["HSE06 single point with band energies, 2 runs (10 atoms): 9 s (12 k-points, bands at 2 k-points) and 31 s (54 k-points, bands at 8 k-points) on 16 vCPUs (Intel Xeon).", "HSE06+SOC single point with band energies (10 atoms, 12 k-points, bands at 2 k-points): 77 s on 16 vCPUs (Intel Xeon).", "Together these used 31 vCPU-minutes."]}}